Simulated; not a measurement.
{"formula": "CoMoTeO6", "space_group": "P2_12_12", "property": "lattice thermal conductivity", "of": {"temperature_K": 600}, "method": {"name": "the phonons' Boltzmann equation with three-phonon, four-phonon and isotope scattering but none by spins, and wave-like tunnelling between branches, on forces from r²SCAN+U+rVV10", "program": "The DFT code, phono3py 4.13 and FourPhonon 1.3, with our own scripts for the force constants", "known_error": "Our test against measurement left out runs that failed such a check."}, "notes": ["The forces are those of the antiferromagnetic state that was calculated, at 0 K. Heat that the spins carry is left out, and so is their scattering of phonons. That scattering would lower the lattice's part, above all where the spins are disordered. In our test at 300 K, MnF₂, MnO and MnTe, and NiO and Fe₂O₃ with a U, came out at 0.7 to 1.4 times their measured conductivities, but Cr₂O₃ at 3.4 times.", "An element's sites are numbered in the order in which the structure lists them.", "Wavevectors q are in the reciprocal axes of the conventional cell.", "The values leave out spin–orbit coupling.", "The remaining notes are on the crystal's structure and ground state.", "In our tests on oxides, the gap in r²SCAN with a U missed measured ones by 0.5 eV on average, and was about as often too wide as too narrow.", "r²SCAN+U+rVV10 can choose the wrong magnetic order, or give one to a crystal that really has none."], "caution": "Some of these results are doubtful; see the notes after them.", "structure": {"cell": {"a": 5.058, "b": 5.218, "c": 8.758}, "sites": [["Co", "2a", 0, 0, 0.0232], ["Mo", "2b", 0, 0.5, 0.6912], ["Te", "2b", 0, 0.5, 0.25], ["O", "4c", 0.1574, 0.7108, 0.5722], ["O", "4c", 0.2194, 0.3181, 0.1098], ["O", "4c", 0.2451, 0.8143, 0.2033]], "relaxed_in": "r²SCAN+U+rVV10 (U = 2.3 eV on Co and 2.7 eV on Mo)", "starting_structure": "a measured one from the Crystallography Open Database"}, "values": {"conductivity_W_per_m_K": null}, "ground_state": {"method": "r²SCAN+U+rVV10", "program": "dft", "energy_above_hull_meV_per_atom": 12, "magnetic_order": "antiferromagnetic"}, "notes_on_the_results": {"notes": ["The conductivity isn't settled, since much of the heat would pass by tunnelling between modes, which this method overestimates in a crystal of weakly bound layers, chains or molecules.", "The solution itself came to 1.61 W/(m K), as a mean over directions. That and the figures below may be far off, and count as no values. The force constants were fitted to the forces in 78 randomly displaced supercells, with Born charges found by perturbation theory with PBEsol+U, on the crystal as relaxed in that, with a U of 3.32 eV on Co and 4.38 eV on Mo.", "By direction, the solution came to 1.81 W/(m K) along a, 2.17 along b and 0.85 along c. The lowest isn't settled, since much of it is tunnelling between modes, which this method overestimates across weakly bound layers or chains.", "The heat capacity is 2.96 MJ/(m³ K). In displacements as large as classical thermal motion's, the cubic forces are 21% of the harmonic ones. The strongest bonds set that figure, which says little of a loosely held atom. Over all the modes, most of which carry little heat, the phonons' widths are on average 6.6% of their frequencies. Four-phonon collisions make 18% of the scattering of those that carry the heat.", "Half of the heat is carried by phonons below 57 cm⁻¹, and nine tenths below 322, in a spectrum that reaches 974 and whose widest gap runs from 511 to 616. Half is carried by free paths of over 5.1 nm, in modes that hold 1.2% of the heat capacity. Half is carried by phonons that are faster than 2.2 km/s, and half by those that live longer than 2.1 ps. These medians follow whichever modes still carry the heat, so more scattering can raise them.", "By frequency, in steps of 100 cm⁻¹ from zero, the shares of the heat are 74, 11, 4, 3, 2, 0 and 2%, with 4% above 700. By branch, counted from the lowest at each wavevector, the first 6 carry 21, 22, 20, 8, 3 and 1%, and the other 48 together 25%.", "These are the 8 modes with the largest shares of the heat on this mesh of 405 wavevectors, each with its number of equivalent wavevectors, its frequency, speed and lifetime, and their joint share: branch 3 at q = (0, 1/9, 0), ×2, 38 cm⁻¹, 4.9 km/s, 8.0 ps, 3.0%; branch 3 at q = (1/9, 0, 0), ×2, 40 cm⁻¹, 4.9 km/s, 6.6 ps, 2.6%; branch 3 at q = (0, 0, 1/5), ×2, 31 cm⁻¹, 3.8 km/s, 8.3 ps, 2.1%; branch 3 at q = (0, 1/9, 1/5), ×4, 42 cm⁻¹, 4.0 km/s, 4.6 ps, 2.1%; branch 2 at q = (1/9, 0, 0), ×2, 24 cm⁻¹, 3.0 km/s, 14 ps, 2.0%; branch 2 at q = (0, 1/9, 0), ×2, 21 cm⁻¹, 2.8 km/s, 15 ps, 1.9%; branch 1 at q = (0, 1/9, 0), ×2, 14 cm⁻¹, 2.1 km/s, 27 ps, 1.9%; branch 2 at q = (1/9, 1/9, 1/5), ×8, 36 cm⁻¹, 2.6 km/s, 5.1 ps, 1.8%. The modes nearest Γ also stand for the longer waves that the mesh misses, so their shares, and those of the lowest frequencies, depend on the mesh. The four-phonon rates are sampled at random, so the lifetime and share of a mode that is scattered mostly that way can be far off.", "It would be 16% higher without four-phonon scattering, the same with one isotope of each element, and 1% lower by relaxation times, which treat every collision as resisting the flow. Tunnelling between modes gives 38% of it, or 0.62 W/(m K), which is left out of the shares of the heat above. Our own correction for the longest sound waves, which phono3py's mesh samples poorly, gives 8% of the conductivity. In grains of 100 nm, whose walls scatter every phonon, it is 1.50 W/(m K), or 93% as much. Of the heat in those grains, tunnelling aside, half is carried below 62 cm⁻¹ and nine tenths below 354, and the lowest three branches carry 59%. Tunnelling isn't calculated again for the mean values without four-phonon scattering, with one isotope of each element and in grains, but is held at 0.62 W/(m K).", "By the fitted force constants, the lowest optical mode at Γ is 55 cm⁻¹, moving the atoms mostly along b, with 38% of its kinetic energy on Mo, 31% on Te and 23% on O; and the lowest mode of the waves that double the cell, at q = (0, 0, 1/2), is 28 cm⁻¹, moving the atoms mostly along b, with 39% of its kinetic energy on Te, 24% on O (11% on O2 and 11% on O3), 21% on Co and 17% on Mo. Under 40 cm⁻¹ the fit can be off by tens of cm⁻¹, and can hide a weak instability.", "At 600 K its phonons are strongly damped. Heat then also shifts their frequencies, which is left out, and can change the value by a third or more.", "A separate calculation of its harmonic spectrum, by frozen waves, found no imaginary mode at its own wavevectors."]}, "run_times": {"this_property": ["Drawing of randomly displaced supercells: 2 s on 4 vCPUs (AMD EPYC).", "r²SCAN+U+rVV10 single point, 25 runs (spin-polarised): from 69 s (54 atoms, 2×2×2 k-mesh) to 8.2 min (90 atoms, 2×2×2 k-mesh) on 4 vCPUs, summing to 94 min.", "r²SCAN+U+rVV10 single point, 10 runs (spin-polarised): from 4 s (90 atoms, 4 k-points) to 6 s (90 atoms, 8 k-points) on one H100 GPU, summing to 51 s.", "r²SCAN+U+rVV10 single point, 47 runs (spin-polarised): from 20 s (72 atoms, 4 k-points) to 2.4 min (90 atoms, 3 k-points) on 16 vCPUs, summing to 41 min.", "PBEsol+U single point, 4 runs (18 atoms, spin-polarised): from 11 s (24 k-points, light settings) to 31 s (48 k-points) on 4 vCPUs, summing to 80 s.", "PBEsol+U search for the lowest filling of the orbitals, 2 runs (18 atoms, 18 k-points, spin-polarised, light settings): 18 to 94 s each on 4 vCPUs.", "PBEsol+U relaxation, 2 runs (18 atoms, spin-polarised): 28 s (150 k-points, 2 steps) and 31 s (48 k-points, 8 steps) on 16 vCPUs (Intel Xeon).", "PBEsol+U single point with band energies, 2 runs (18 atoms, 150 k-points, spin-polarised): 80 s (bands at 101 k-points) and 84 s (bands at 24 k-points) on 4 vCPUs.", "PBEsol+U DFPT permittivity and Born charges with their ground state (18 atoms, 64 k-points, 240-point k-mesh for the field's response in a reduced basis, spin-polarised): 4.2 min on 16 vCPUs (AMD EPYC).", "phono3py and FourPhonon, phonon Boltzmann transport with three-phonon scattering and randomly sampled four-phonon processes, after a fit of force constants to given forces (18 atoms, 405 three-phonon q-points): 4.3 min on 16 vCPUs (AMD EPYC).", "Together these used 20 vCPU-hours and 51 s of an H100."]}}